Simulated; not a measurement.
{"formula": "MgTiRhIn", "space_group": "F-43m", "property": "spin–orbit splittings at the band edges", "method": {"name": "r²SCAN with spin–orbit coupling", "program": "dft", "known_error": "In our tests on 11 semiconductors with no atom heavier than tellurium, r²SCAN's split-off energies were typically 5% under the measured ones (in Carrier and Wei, arXiv:cond-mat/0403409), while its gaps are usually too narrow, and its spin splittings have had only one test against measurement (Sakano et al., arXiv:1205.3005)."}, "notes": ["The bands, and so the gap, were made self-consistent with spin–orbit coupling, with no atom moved.", "The remaining notes are on the crystal's structure and ground state.", "In an intermetallic compound, boride, carbide or silicide of a transition metal, the gap in r²SCAN can be too wide as well as too narrow."], "structure": {"cell": {"a": 6.428}, "sites": [["Mg", "4a", 0, 0, 0], ["Ti", "4c", 0.25, 0.25, 0.25], ["Rh", "4b", 0.5, 0.5, 0.5], ["In", "4d", 0.75, 0.75, 0.75]], "relaxed_in": "r²SCAN", "starting_structure": "a calculated one from the Open Quantum Materials Database"}, "values": {"r²SCAN_gap_without_the_coupling_eV": 0.63, "r²SCAN_gap_with_the_coupling_eV": 0.61, "valence_top_at": "L", "conduction_bottom_at": "X", "valence_spin_splitting_meV": 0, "valence_spin_splitting_coefficient_α_eV_Å": 0.05, "conduction_spin_splitting_meV": 0, "conduction_spin_splitting_coefficient_α_eV_Å": 0.09}, "ground_state": {"method": "r²SCAN", "program": "dft", "energy_above_hull_meV_per_atom": 74, "magnetic_order": "none"}, "notes_on_the_results": {"notes": ["Without the coupling, neither edge is a threefold level that lies clear of the other bands, so no split-off energy is given.", "Spins at the valence edge: the band's two branches lie within 1 meV of each other. Near L they part by 2αk, with a linear coefficient α of 0.05 eV Å along [1 1 1] and next to nothing across it. The two branches carry next to no spin.", "Spins at the conduction edge: the band's two branches lie within 1 meV of each other. Near X they part by 2αk, with a linear coefficient α of 0.09 eV Å across [1 0 0] and next to nothing along it. The spins turn the opposite way to k as k goes round the point, in Dresselhaus's pattern. Their component along any one axis makes up at most 50% of their squared length, with each direction of k weighted by its splitting squared. The points that are equivalent to it, or nearly, have other axes, and over them all the share is 33%. Rashba's pattern makes up 0% of the spins' squared length, with the same weights."]}, "run_times": {"this_property": ["r²SCAN+SOC single point with band energies (4 atoms, 6×6×6 k-mesh, with a search for the band edges over many further k-points): 10 s on 4 vCPUs (Intel Xeon)."]}}